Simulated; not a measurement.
{"formula": "MoCr4Pt", "space_group": "F-43m", "property": "magnetic ordering temperature, exchange couplings and magnons", "method": {"name": "r²SCAN linear response, with a classical Monte Carlo", "program": "The DFT code and UppASD 6.0.2"}, "notes": ["The spins are turned slightly, with all the electrons free to relax, and the energy is mapped on E = −Σ J e·e over pairs of unit vectors, so a positive J favours parallel spins.", "The model leaves out anisotropy, which can hold a collinear order against a small gain.", "The Curie–Weiss temperature is much rougher than an ordering temperature, and can have the wrong sign where couplings compete.", "A coupling's neighbours are the number of such pairs that an atom of its first site has, on average.", "The values leave out spin–orbit coupling."], "caution": "Some of these results are doubtful; see the notes after them.", "values": {"neel_temperature_K": null, "mean_field_temperature_K": null, "curie_weiss_temperature_K": -601, "model_keeps_the_order": false, "magnon_bandwidth_meV": null, "mean_spins_with_what_they_induce_μB": {"Cr": 0.81}, "chief_couplings": [{"pair": "Cr–Cr", "distance_Å": 2.35, "neighbours": 3, "spins": "67% opposed", "J_meV": -30.9}, {"pair": "Cr–Cr", "distance_Å": 2.41, "neighbours": 3, "spins": "67% opposed", "J_meV": -29.5}, {"pair": "Cr–Cr", "distance_Å": 4.13, "neighbours": 12, "spins": "67% opposed", "J_meV": {"from": -1.5, "to": -1.1}}, {"pair": "Cr–Cr", "distance_Å": 4.76, "neighbours": 2, "spins": "parallel", "J_meV": 5.6}, {"pair": "Cr–Cr", "distance_Å": 4.76, "neighbours": 4, "spins": "parallel", "J_meV": 3.0}, {"pair": "Cr–Cr", "distance_Å": 4.76, "neighbours": 6, "spins": "parallel", "J_meV": -0.5}, {"pair": "Cr–Cr", "distance_Å": 7.12, "neighbours": 1, "spins": "parallel", "J_meV": -1.8}, {"pair": "Cr–Cr", "distance_Å": 7.12, "neighbours": 2, "spins": "opposed", "J_meV": -0.6}, {"pair": "Cr–Cr", "distance_Å": 7.17, "neighbours": 1, "spins": "parallel", "J_meV": -2.2}, {"pair": "Cr–Cr", "distance_Å": 7.17, "neighbours": 2, "spins": "opposed", "J_meV": -1.4}, {"pair": "Cr–Cr", "distance_Å": 8.25, "neighbours": 24, "spins": "parallel", "J_meV": {"from": -0.2, "to": 0.6}}]}, "structure": {"cell": {"a": 6.737}, "sites": [["Mo", "4a", 0, 0, 0], ["Cr", "16e", 0.6265, 0.6265, 0.6265], ["Pt", "4c", 0.25, 0.25, 0.25]], "relaxed_in": "r²SCAN", "starting_structure": "a calculated one from the Alexandria database"}, "ground_state": {"method": "r²SCAN", "program": "dft", "energy_above_hull_meV_per_atom": 313, "magnetic_order": "antiferromagnetic", "kind_of_order_is_decided_in_this_method": null}, "notes_on_the_results": {"notes": ["The state that began with all its spins parallel has lost its moments, and lies 5.5 meV per spin above this order in r²SCAN, which is far less than parallel spins do in the model. So its spins don't follow the model, and none of these values can be relied on.", "In this calculation it is a metal.", "All of one atom's couplings add up to: Cr +81.6 meV. In such a sum each counts as positive where it favours this order. The model fades them out between 12 and 24 Å, and each sum is of the faded ones, though the chief couplings are given whole. Pairs that the crystal's symmetry relates have different couplings in this order, which no Heisenberg model on a rigid lattice would give. One cause may be that the order strains the cell, so that the pairs' lengths differ from those listed by up to 0.03 Å. The couplings are therefore averaged, and then add up to: Cr +91.3 meV. In the model, parallel spins lie 123 meV per spin above this order, with the structure held.", "In the model this order is stable against every small turn, so no spiral, canting or other order lies lower. That is for the averaged couplings. With those that were calculated, a small turn lowers this order's energy markedly, so a canted state or another order may lie lower.", "In a classical Monte Carlo (UppASD) it orders at 157 K, against 353 K in mean field. Moments this small change their size as they turn, which the model leaves out, so the temperatures may be wrong by a factor of two or more. Couplings that oppose this order cancel 51% of those that favour it. The Monte Carlo's figure is sensitive to errors in that share.", "Magnons, by UppASD's linear spin-wave theory without anisotropy: their band is 385 meV wide, and a softer mode lies below the long waves, so no speed is given for them. The higher magnons would be broadened by the electrons' spin flips. The model holds these small moments at a fixed size, so its magnons may be far off.", "Since the couplings that were calculated leave this order far from stable, neither its ordering temperatures nor its magnons count as values.", "The response is on a k-mesh of 1,331 points, with a smearing of 0.1 eV.", "A metal's distant couplings converge slowly. In our test on 142 metals of up to 16 atoms, by the force theorem, a k-mesh 1.5 times as fine, with the couplings faded out by 36 Å, changed the mean-field temperature by a median 1%. It changed those stiffnesses and magnon speeds that we would give as values by a median 3%, and one in ten by over 14%, and it reversed the order's stability against small turns in 9 of the metals.", "The remaining notes are on the crystal's structure and ground state.", "Whether the kind of order is decided isn't given, since it didn't pass our checks.", "DFT often gives a metal weak moments that the real one lacks, so this one's may not be real.", "In its magnetic order, a distortion strains the crystal by up to 0.8%, which is averaged out in the structure that is given."]}, "run_times": {"this_property": ["r²SCAN single point (6 atoms, 192 k-points, spin-polarised, light settings): 16 s on 4 vCPUs (Intel Xeon).", "r²SCAN single point with exchange couplings (6 atoms, 11×11×11 k-mesh, spin-polarised): 52 min on 8 vCPUs (Intel Xeon).", "UppASD, classical Heisenberg Monte Carlo temperature scan with the model's ground state and spin waves (4 spins and 6,072 couplings per cell, supercells of some thousands of spins): 11 min on 4 vCPUs (AMD EPYC).", "Together these used 7.7 vCPU-hours."]}}